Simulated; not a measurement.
{"formula": "Ca2BeSi2O7", "space_group": "P-42_1m", "property": "surface energy and band edges", "of": {"face": "(1 0 0)", "termination": "CaO, with SiO at 1.42 Å beneath it as cut"}, "method": {"name": "r²SCAN on a slab, with HSE06 for the band edges that are marked so", "program": "dft", "known_error": "In our tests on ten faces, ionisation energies were on average 0.4 eV off in HSE06 and 0.8 in r²SCAN, and up to 1.1 and 1.7 too low (MgO), and seven faces' affinities 0.3 and 0.4 eV off on average, and up to 0.9 and 1.2; the surface energy is untested."}, "notes": ["The band edges are the crystal's own, and leave out the face's states in the gap.", "The cut isn't flat, but goes round some atoms.", "The cut breaks 27.1 Ca–O (2.44 to 2.79 Å) and 5.4 Be–O (1.65 Å) bonds per nm², for the two new faces together.", "The slab is bare and stoichiometric. A learned potential (PET-OMat) chose its cut and starting positions, from which r²SCAN relaxed it, with its middle held. A reconstruction may have been missed.", "The remaining notes are on the crystal's structure and ground state.", "The gap in r²SCAN is typically 20 to 30% too narrow, by our tests."], "caution": "Some of these results are doubtful; see the notes after them.", "values": {"surface_energy_J_per_m2": 1.5, "ionisation_energy_eV": 4.85, "electron_affinity_eV": -0.95, "ionisation_energy_hse06_eV": 5.62, "electron_affinity_hse06_eV": -1.27, "gap_at_face_eV": 3.9, "filled_surface_states_above_valence_top_eV": 0.15, "empty_surface_states_below_conduction_bottom_eV": 1.75, "tensile_surface_stress_averaged_over_directions_N_per_m": -0.6, "outer_atoms_move_out_from_slab_middle_A": {"O": 0.18, "Ca": -0.07}}, "structure": {"cell": {"a": 7.411, "c": 4.984}, "sites": [["Ca", "4e", 0.164, 0.664, 0.4872], ["Be", "2a", 0, 0, 0], ["Si", "4e", 0.3526, 0.8526, 0.0397], ["O", "2c", 0, 0.5, 0.8338], ["O", "4e", 0.3598, 0.8598, 0.7185], ["O", "8f", 0.0863, 0.1647, 0.8185]], "relaxed_in": "r²SCAN", "starting_structure": "a measured one from the Crystallography Open Database", "slab": {"atoms": 72, "thickness_A": 22.2, "surface_cell": {"a": 4.98, "b": 7.41, "gamma": 90.0}}}, "ground_state": {"method": "r²SCAN", "program": "dft", "energy_above_hull_meV_per_atom": 0, "magnetic_order": "none"}, "notes_on_the_results": {"notes": ["The lowest of the face's empty states lies only 0.81 eV under the vacuum level, and so may reach well outside the face."]}, "run_times": {"this_property": ["The learned potential PET-OMat, first guess at the structure, which DFT may not use (24 atoms): 17 s on 4 vCPUs (Intel Xeon).", "The learned potential PET-OMat, screening and relaxations of candidate slabs, 3 runs (at most 128 atoms): from 5.0 min (1 face) to 18 min (13 faces) on 16 vCPUs (AMD EPYC), summing to 31 min.", "r²SCAN relaxation in a fixed cell, 2 runs (cell with vacuum, 6 steps): 99 s (48 atoms, 8 k-points) and 1.9 min (72 atoms, 6 k-points) on 4 vCPUs (Intel Xeon 6975P-C).", "r²SCAN relaxation in a fixed cell, 4 runs (cell with vacuum): from 32 s (72 atoms, 12 k-points, 5 steps) to 88 s (120 atoms, 6 k-points, 8 steps) on 16 vCPUs, summing to 3.1 min.", "r²SCAN single point, 7 runs: from 16 s (24 atoms, 60 k-points) to 1.7 min (48 atoms, 10 k-points, cell with vacuum) on 4 vCPUs (Intel Xeon), summing to 6.1 min.", "r²SCAN single point, 6 runs (cell with vacuum): from 14 s (72 atoms, 4 k-points) to 48 s (120 atoms, 9 k-points) on 16 vCPUs, summing to 2.6 min.", "r²SCAN single point with band energies, 3 runs (cell with vacuum): from 59 s (72 atoms, 15 k-points, bands at 22 k-points) to 2.6 min (72 atoms, 10 k-points, bands at 18 k-points) on 16 vCPUs, summing to 5.1 min.", "r²SCAN single point with band energies, 2 runs (24 atoms, bands at 1 k-point): 13 s (36 k-points) and 13 s (45 k-points) on 4 vCPUs (Intel Xeon).", "HSE06 single point with band energies (24 atoms, 36 k-points, bands at 1 k-point): 18 s on 16 vCPUs (AMD EPYC).", "HSE06 single point, 3 runs (cell with vacuum): from 45 s (48 atoms, 6 k-points) to 1.7 min (72 atoms, 4 k-points) on 16 vCPUs, summing to 3.4 min.", "Together these used 13 vCPU-hours.", "These runs were for 3 cuts of its faces together."]}}